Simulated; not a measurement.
{"formula": "EuGa2Sb2O7", "space_group": "R32", "property": "refractive index and optical absorption", "method": {"name": "r²SCAN by independent particles, moved to HSE06's gap, without excitons, local fields, phonons or spin–orbit coupling", "program": "dft", "known_error": "Our tests don't cover a spectrum that fails its checks."}, "notes": ["Coordinates of k are in the reciprocal axes of the conventional cell.", "The remaining notes are on the crystal's structure and ground state.", "r²SCAN can make the volume of a compound of divalent Eu 5% too small.", "r²SCAN puts europium's filled 4f states too high, so the real gap may be much wider than r²SCAN's.", "r²SCAN can choose the wrong magnetic order, or give one to a crystal that really has none."], "caution": "Some of these results are doubtful; see the notes after them.", "structure": {"cell": {"a": 5.402, "c": 23.702}, "sites": [["Eu", "3a", 0, 0, 0], ["Ga", "6c", 0, 0, 0.4242], ["Sb", "6c", 0, 0, 0.2227], ["O", "3b", 0, 0, 0.5], ["O", "18f", 0.0108, 0.3797, 0.9348]], "relaxed_in": "r²SCAN", "starting_structure": "a calculated one from the Alexandria database"}, "values": {"refractive_index_at_589_nm": null, "onset_of_direct_absorption_at_1_per_μm_eV": null}, "ground_state": {"method": "r²SCAN", "program": "dft", "energy_above_hull_meV_per_atom": 77, "magnetic_order": "ferromagnetic", "kind_of_order_is_decided_in_this_method": false}, "notes_on_the_results": {"notes": ["The unshifted direct gap is under 0.15 eV. The dipoles grow as one over that gap, and a shift doesn't shrink them, so the absorption near the edge can be far too high. So none of the figures in these notes is given as a value.", "Optical spectrum by independent particles, in the DFT code with r²SCAN, without excitons, local fields, phonons or spin–orbit coupling. Every transition is moved up by 1.33 eV, which makes the least direct gap 1.44 eV, as in HSE06. That is also its band gap, to within 0.02 eV.", "The transition across r²SCAN's least direct gap, at a point near k = (0.34, 0.34, 0), is forbidden or nearly so: its Kane energy 2|p|²/m is under 0.01 eV. No transition at that point up to 3.0 eV higher has a mean Kane energy of 1 eV. But absorption is strong just above that gap, from transitions at other k-points, so this one doesn't describe the edge, which is given no Kane energy.", "Averaged over polarisations, absorption reaches 1 per μm (10⁴ cm⁻¹) at 1.44 eV, which is 0.01 eV above the band gap of 1.43 eV, and 10 per μm at 1.44 eV. At 589 nm (2.10 eV) it is 10 per μm.", "Up to 8 eV, the mean ε₂, smoothed by 0.1 eV, has 5 peaks, of which the lowest in energy and the most prominent are 8.9 at 1.6 eV, 0.29 at 3.5 eV, 3.0 at 6.0 eV and 3.5 at 6.9 eV.", "With the ions held, the mean permittivity is 5.09 in the static limit, for a long-wave index of 2.26 and a birefringence of 0.098. At 589 nm the mean refractive index is 1.21 (1.17 across c and 1.29 along c), with a birefringence of 0.112. That photon's energy lies above the direct gap, so the index there is the real part of a complex one, and can change fast with the wavelength. The mean index rises by 0.1570 from 656 to 486 nm, for an Abbe number of 1.4, which doesn't count, since the crystal absorbs at or near those wavelengths.", "Sunlight (AM1.5G) offers 31.8 mA/cm² above the band gap of 1.43 eV, of which a film 500 nm thick on a mirror, with no reflection at its front, absorbs 30.9. With only the radiative loss of a perfect absorber with that gap, the film's efficiency would be 32.1%.", "The shift exceeds the gap that it corrects, so the strength of the absorption near the edge is uncertain. In a magnet one shift for all transitions is crude, and those within an ion's own shell, which colour many such crystals, are missing. Local fields, which are strong in a molecule or a molecular ion, would lower the index most along its bonds, and can halve the birefringence. If p, d or f levels of Sb form a band edge, spin–orbit coupling mixes them, which can brighten a weak or forbidden transition, though not one that parity forbids. r²SCAN misplaces the f levels of Eu, so the transitions from or to them are unreliable.", "The remaining notes are on the crystal's structure and ground state.", "Going by its formulas, the lowest mixture of competing phases holds more trivalent Eu than the crystal does. r²SCAN binds that ion too weakly, and so puts the crystal too low against that mixture.", "The magnetic order is undecided, since the lowest states are too close to rank with confidence."]}, "run_times": {"this_property": ["HSE06 single point with band energies (12 atoms, 32 k-points, bands at 3 k-points, spin-polarised): 37 s on 16 vCPUs (AMD EPYC).", "r²SCAN single point with independent-particle optics (12 atoms, 196 k-points, 114 bands, k·p interpolation between the k-points, spin-polarised): 2.5 min on 4 vCPUs (Intel Xeon).", "r²SCAN single point with independent-particle optics (12 atoms, 196 k-points, 1 k-point for the optics, 27 empty bands, spin-polarised): 3.0 min on 4 vCPUs (Intel Xeon).", "Together these used 32 vCPU-minutes."]}}